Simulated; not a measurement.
{"formula": "Ca4Al6O13", "space_group": "I-43m", "property": "point defect", "of": {"defect": "interstitial Al"}, "method": {"name": "DD-RSH-CAM supercell at one k-point, with the atoms held where r²SCAN left them after a search in PBEsol, and corrected for its size", "program": "VASP 6.6.1, with our DFT code for the band gap and the permittivities, and pydefect 0.10.1 for the correction", "known_error": "This sort of defect wasn't checked systematically, but donors' levels deeper than 0.1 eV were 0.4 eV from measured ones on average, and anion vacancies' 0.2 eV."}, "notes": ["Charges from +3 to +1 were calculated, in a supercell of 92 atoms whose images lie 12.4 Å apart. There, at one mean-value k-point, away from Γ, VASP relaxed ten defect structures with PBEsol, and then, with r²SCAN, the best at each charge that the defect held. A relaxation stops, often at its first step in the second functional, once it is predicted to gain under 4 meV more in the first or 8 meV in the second, and that gain is counted. One that runs out of steps may have up to 50 meV left. The size correction (after Kumagai and Oba) uses a static permittivity of 6.4.", "VASP then ran DD-RSH-CAM on four of the defect's structures and on the perfect cell, with the atoms held. Those are the states that were stable in r²SCAN or might become so, and the hybrid hasn't tested any other charge. The valence-band top is the perfect cell's highest level, moved by r²SCAN's step from its k-point to the true top, and the gap of 8.0 eV is DD-RSH-CAM's by our DFT code. DD-RSH-CAM's share of exact exchange falls from 100% at short range to 38% at long range, which is the inverse of the crystal's electronic permittivity, and is half way between at 0.4 Å.", "Each charge's spin was chosen in PBEsol, at a k-point that splits degenerate levels, so a higher one may be the true one. Only its likeliest places were calculated, so a lower one may have been missed. Only the nearest neighbours are listed, so longer bonds may be left out.", "In our tests on nine oxides of Zn, Cd or main-group metals, DD-RSH-CAM's gap was always wider than the measured one, by 0.7 eV on average. So this gap may be too wide, and levels may lie nearer one edge or both than is given.", "The remaining notes are on the crystal's structure and ground state.", "The gap in r²SCAN is typically 20 to 30% too narrow, by our tests."], "caution": "Some of these results are doubtful; see the notes after them.", "values": {"host_band_gap_eV": 7.98, "stable_charges": [3, 2, 1, 0], "further_charges_may_be_stable": true, "transition_levels": [{"charges": "+3/+2", "above_valence_band_eV": 4.69, "below_conduction_band_eV": 3.29}, {"charges": "+2/+1", "above_valence_band_eV": 6.12, "below_conduction_band_eV": 1.86}, {"charges": "+1/0", "above_valence_band_eV": null, "below_conduction_band_eV": null}]}, "structure": {"cell": {"a": 8.795}, "sites": [["Ca", "8c", 0.1538, 0.1538, 0.1538], ["Al", "12d", 0.25, 0.5, 0], ["O", "2a", 0, 0, 0], ["O", "24g", 0.1397, 0.1397, 0.4101]], "relaxed_in": "r²SCAN", "starting_structure": "a calculated one from the Materials Project"}, "ground_state": {"method": "r²SCAN", "program": "our DFT code", "energy_above_hull_meV_per_atom": 38, "magnetic_order": "none"}, "notes_on_the_results": {"notes": ["As the Fermi level rises through the gap, the defect's charge goes from +3 to +2, then +1, then 0. (+3/+2) lies 4.69 eV above the valence-band top and 3.29 eV below the conduction-band bottom. (+2/+1) lies 6.12 eV above the valence-band top and 1.86 eV below the conduction-band bottom. (+1/0) isn't settled: at a charge of 0, its electron might trap itself in so polar a crystal, and no distortion that would trap it was calculated. It isn't known whether the defect can turn negative.", "Counting from the valence-band top, the study from r²SCAN's energies, in HSE06's gap of 5.6 eV, has (+3/+2) at 2.69 eV; (+2/+1) unsettled at 4.42 eV; (+1/0) not settled. That puts (+3/+2) 2.87 eV below HSE06's conduction-band bottom. That study's energy at a charge of +2 isn't plain r²SCAN's, whose self-interaction tends to spread a carrier. The trapped electron's energy is taken from its orbital, as calculated in the same structure without that carrier. Not all of that study's levels are settled.", "At a charge of +3, it has 4 O at 1.74 to 1.85 Å, and one O atom has moved 1.3 Å towards it. At a charge of +2, with one unpaired electron and 43% of the atoms' spin on one Ca and one O, it has 4 O at 1.70 to 1.84 Å, and one O atom has moved 1.6 Å towards it. At a charge of +1, it has 3 O at 1.87 to 1.98 Å, and one Ca atom has moved 1.2 Å away from it.", "With self-interaction taken out, the study in r²SCAN traps an electron 2.87 eV from the conduction-band bottom, at a charge of +2. Methods can differ by half an eV or more on such a carrier, even on one structure.", "The remaining notes are on the crystal's structure and ground state.", "Learned potentials relaxed some other structures of this formula and put them higher, and DFT didn't calculate them, so one may still be lower."]}, "run_times": {"this_property": ["Our DFT code, r²SCAN DFPT permittivity and Born charges with their ground state (23 atoms, 3×3×3 k-mesh, further k-points of its own for the field's response): 14 s on 16 vCPUs (AMD EPYC).", "Our DFT code, RPA@r²SCAN dielectric matrix at one q-point with its ground state (23 atoms, 1 k-point, 1,419 empty bands, 150 eV screening cutoff): 22 s on 16 vCPUs (AMD EPYC).", "Our DFT code, DD-RSH-CAM single point (23 atoms, 3×3×3 k-mesh): 42 s on 16 vCPUs (AMD EPYC).", "Our DFT code, DD-RSH-CAM's screened stand-in single point with band energies (23 atoms, 3×3×3 k-mesh, bands at 1 k-point): 42 s on 16 vCPUs (AMD EPYC).", "Our DFT code, r²SCAN single point (23 atoms, 3×3×3 k-mesh): 8 s on 4 vCPUs (AMD EPYC).", "Our DFT code, HSE06 single point with band energies (23 atoms, 3×3×3 k-mesh, bands at 1 k-point): 30 s on 16 vCPUs (AMD EPYC).", "Our DFT code, r²SCAN single point with band energies (23 atoms, 4×4×4 k-mesh, bands at 4 k-points): 10 s on 4 vCPUs (AMD EPYC).", "Our DFT code, r²SCAN DFPT Γ-point phonons, permittivity and Born charges with their ground state (23 atoms, 3×3×3 k-mesh, further k-points of its own for the field's response): 35 s on 16 vCPUs (AMD EPYC).", "pydefect, finite-size charge corrections, 23 runs: 2 to 4 s each on 4 vCPUs, summing to 60 s.", "Its runs, timed or not, include those on the perfect crystal, and the semilocal search for the defect's structures."]}}